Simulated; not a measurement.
{"formula": "ZrVPt6", "space_group": "P4/mmm", "property": "optical response and colour of a metal", "method": {"name": "r²SCAN", "program": "dft", "known_error": "In our tests on 21 metals, its reflectance near 633 nm missed the measured one by 4 percentage points in the median, but by 19 to 28 in copper, TiN and AuAl₂, and in an earlier test by 38 in VN."}, "notes": ["The spectrum is that of independent particles, without local fields or spin–orbit coupling. The free electrons' damping isn't calculated, but taken as 0.1 eV. The transitions between bands are smeared by 0.1 eV, and their lifetimes, which would smooth peaks and dips, are left out.", "A reflectance is a flat surface's at normal incidence, and the colour is that of its mirror reflection in daylight. They and ε are means over polarisations. The film is free-standing and has that mean ε, and the sunlight is AM1.5G. The sphere is far smaller than the wavelength, and a value for a range is a mean over photon energy.", "These are the figures of the magnetic order that is given, and can change much with that order. The plasma energy and colour can be far off if the moments are false.", "The lowest plasmon is taken as the first energy at which ε₁ rises through zero with an ε₂ under 2, or under 5 if that zero is sharp.", "The remaining notes are on the crystal's structure and ground state.", "r²SCAN can give a metal moments that are too large, or that the real one lacks, and can choose the wrong order."], "structure": {"cell": {"a": 3.967, "c": 7.925}, "sites": [["Zr", "1a", 0, 0, 0], ["V", "1b", 0, 0, 0.5], ["Pt", "1c", 0.5, 0.5, 0], ["Pt", "1d", 0.5, 0.5, 0.5], ["Pt", "4i", 0, 0.5, 0.2562]], "relaxed_in": "r²SCAN", "starting_structure": "a calculated one from the Alexandria database"}, "values": {"unscreened_plasma_energy_of_free_electrons_eV": 3.37, "polarisation_of_plasmon_and_onset": "none, as they are those of the mean ε", "lowest_plasmon_eV": null, "interband_onset_eV": null, "reflectance_percent": {"450 nm": 60, "550 nm": 60, "633 nm": 59, "650 nm": 59}, "permittivity_at_633_nm": {"ε1": 14, "ε2": 36}, "interband_ε2": {"0.5 eV": 35, "0.75 eV": 35, "1 eV": 31, "1.25 eV": 27, "1.5 eV": 32, "2 eV": 37, "3 eV": 28, "5 eV": 8.9}, "colour_CIELAB": {"L*": 82, "a*": 1, "b*": -1, "C*": 1}, "sunlight_absorbed_by_an_opaque_piece_percent": 41, "daylight_through_a_10_nm_film_percent": 12, "width_of_hyperbolic_range_eV": 0.0, "absorption_of_a_small_sphere_in_water_um2_per_um3": {"400 to 700 nm": 7.7, "700 to 1350 nm": 2.9}, "mean_interband_ε2_from_800_to_2500_nm": 32}, "ground_state": {"method": "r²SCAN", "program": "dft", "energy_above_hull_meV_per_atom": 21, "magnetic_order": "ferromagnetic"}, "notes_on_the_results": {"notes": ["The free electrons' plasma energy is 3.37 eV (3.4 across c and 3.3 along c). The mean ε₁ first rises through zero at 0.50 eV, but with an ε₂ of 44 that is too damped to count as a plasmon. The mean ε has no plasmon up to 24 eV.", "Up to 8 eV, the mean ε₂ of the transitions between bands has a local peak of 37 at 2.0 eV. It is already over 1 at 0.3 eV, the lowest energy that is looked at, so no onset is given.", "The absorption of a small sphere of it in water has no strong, clear peak between 0.5 and 5 eV, but rises to 58 μm² per μm³ by 5 eV. The sphere's plasmon needs ε₁ near −3.5 and a small ε₂.", "From 2.66 eV to 2.85 eV, ε₁ is negative for one polarisation and positive for another. But to count as hyperbolic it has to be larger in size than ε₂ in both, and no such range is 0.05 eV wide. Within that stretch it comes nearest at 2.71 eV, where ε is −1.3 + 31i across c and 1.2 + 30i along c."]}, "run_times": {"this_property": ["r²SCAN single point with independent-particle optics (8 atoms, 784 k-points, 196-point k-mesh for the optics, 148 bands, k·p interpolation between the k-points, spin-polarised): 2.4 min on 4 vCPUs (AMD EPYC)."]}}